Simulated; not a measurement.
{"formula": "Sr2Ag3AuSn4", "space_group": "P-4m2", "property": "phonon-limited electrical resistivity", "method": {"name": "An attempt at harmonic phonons and their coupling to the electrons by linear response in r²SCAN, without spin–orbit coupling", "program": "dft", "known_error": "In our tests, several metals that have been made had an imaginary phonon in PBEsol, and of the 48 that didn't, three had one in r²SCAN."}, "values": {"resistivity_300K_microohm_cm": null}, "structure": {"cell": {"a": 4.684, "c": 11.587}, "sites": [["Sr", "2g", 0, 0.5, 0.2391], ["Ag", "1a", 0, 0, 0], ["Ag", "2g", 0, 0.5, 0.6389], ["Au", "1b", 0.5, 0.5, 0], ["Sn", "1c", 0.5, 0.5, 0.5], ["Sn", "1d", 0, 0, 0.5], ["Sn", "2g", 0, 0.5, 0.872]], "relaxed_in": "r²SCAN", "starting_structure": "a calculated one from the Alexandria database"}, "ground_state": {"method": "r²SCAN", "program": "dft", "energy_above_hull_meV_per_atom": 24, "magnetic_order": "none"}, "notes_on_the_results": {"notes": ["No value is given. Its phonons are real at the calculated wavevectors but come out imaginary between them, as they do in a crystal that is nearly unstable, or on a mesh that is too coarse. One such is 1.4i meV, which may be a real instability or the interpolation's fault. There were 3 runs, in which the phonons' mesh, the k-points and the Fermi surface's mesh stood for supercells of the following widths. At 12, 35 and 93 Å, some phonons came out imaginary between the calculated wavevectors. At 13, 40 and 106 Å, the same happened. At 18, 35 and 106 Å, the same happened. No larger mesh was tried, by our limits on a calculation's memory and time. Spin–orbit coupling is left out, which may matter with Au."]}, "run_times": {"this_property": ["r²SCAN single point, 2 runs (10 atoms): 12 s (32 k-points) and 50 s (384 k-points) on 4 vCPUs (Intel Xeon).", "r²SCAN relaxation (10 atoms, 144 k-points, 2 steps): 31 s on 4 vCPUs (Intel Xeon).", "r²SCAN DFPT electron–phonon coupling with its ground state, Boltzmann resistivity and Eliashberg equations, completed despite an imaginary phonon, 3 runs (10 atoms): from 19 min (243 k-points, 9-point q-mesh, 4,608-point fine k- and q-mesh) to 37 min (216 k-points, 8-point q-mesh, 4,096-point fine k- and q-mesh) on 60 vCPUs (Intel Xeon), summing to 79 min.", "Together these used 79 vCPU-hours."]}}